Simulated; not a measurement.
{"formula": "Ca2PdCu", "space_group": "Fm-3m", "property": "Bader charges", "method": {"name": "r²SCAN, with Bader's analysis of the density", "program": "our DFT code", "known_error": "In our tests on over 100 crystals, our DFT code's and VASP's mean charges of an element differed by 0.01 e in the median, and by about 0.3 e at most, in perchlorates, where our DFT code's match a calculation with all the electrons."}, "notes": ["A Bader charge is not an oxidation state: in a salt it's usually smaller, and in an alloy it also counts how the atoms share the space.", "Our own script averages the atoms' charges, and gives any maximum of the density on a bond between two like atoms of a non-metal or metalloid to those atoms.", "Electrons between the atoms, as in an electride, count as an atom's unless the density has a maximum there."], "caution": "The crystal's structure or ground state is in some doubt; see the notes after the results.", "structure": {"cell": {"a": 7.042}, "sites": [["Ca", "8c", 0.25, 0.25, 0.25], ["Pd", "4a", 0, 0, 0], ["Cu", "4b", 0.5, 0.5, 0.5]], "relaxed_in": "r²SCAN", "starting_structure": "a calculated one from the Alexandria database"}, "values": {"mean_charges_e": {"Ca": 1.31, "Pd": -1.58, "Cu": -1.04}, "mean_basin_volumes_Å3": {"Ca": 14.1, "Pd": 32.5, "Cu": 26.5}}, "ground_state": {"method": "r²SCAN", "program": "our DFT code", "energy_above_hull_meV_per_atom": 93, "magnetic_order": "none"}, "notes_on_the_results": {"notes": ["The remaining notes are on the crystal's structure and ground state.", "Another structure of this formula, one from OQMD in space group P2_1/m, lies 85 meV per atom below the crystal."]}, "run_times": {"this_property": ["Our DFT code, r²SCAN single point with Bader charges (4 atoms, 14×14×14 k-mesh): 13 s on 4 vCPUs (Intel Xeon)."]}}